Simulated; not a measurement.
{"material": "amorphous SiO₂/largely crystalline HfO₂ with an oxide layer of V", "family": "dipole layers between amorphous silica and largely crystalline hafnia", "design": {"dopant": "V", "codopant": null, "share": 50}, "added_cations_1e14_per_cm2": {"V": 7.26}, "method": "Learned potentials made this structure. NEP89 quenched the two films, and PET-MAD relaxed them, and then, with every mass set to 25 u, melted the middle of the stack at 5000 K, held it at 3200 K for 4.5 ps, cooled it to 1400 K in 9 ps and then to 100 K, and relaxed it. r²SCAN at 500 eV (PAW, Γ point, dipole correction) then relaxed it for up to 12 steps, towards 0.12 eV/Å. Atoms tagged 0 stayed where the potentials put them, and those tagged 2 moved as one body. The undoped stacks' and crystalline oxides' values were calculated beforehand in the DFT code, with the same PAW files. A threshold shift is the vacuum step of a blank, which is the same stack with a layer of HfO₂, less this stack's.", "check_against_measurements": "This method missed its check: for six elements, differences between mean shifts were 0.32 V off, where 0.25 was allowed and predicting no change gives 0.44. That supports a large change's direction, and not its size. The other quantities are unchecked. No measured shift was compared for V.", "limits": "There is no silicon channel, gate metal or fixed charge, and the layer was put at the interface by hand. The potentials have no explicit long-range electrostatics. PET-MAD's energies favour large dipoles more than r²SCAN's do, so it probably exaggerates differences between layers. The slab's free faces can set its gap. The melt's height is fixed by an assumed volume for each oxide, which the added thickness mostly repeats.", "note": "This is one small glass. Its step scatters from glass to glass by 0.6 to 1.2 V, depending on the layer, so only the mean of many is a prediction. A state's shares are as the DFT code divides it among the atoms, and another division would give other shares.", "zero_of_the_shifts": "The blank only adds HfO₂ to HfO₂, which should shift nothing, yet its vacuum step lies 0.26 ± 0.05 V from that of the stack with no layer, for an unknown cause. So the zero of these shifts is unsure by about that much, and those from the blank were mostly more negative than the measured ones.", "threshold_shift_of_all_cells_V": {"mean": -0.254, "standard_error": 0.067, "cells": 125, "mean_from_the_stack_with_no_layer": 0.003}, "r2SCAN": {"vacuum_step_hafnia_less_silica_eV": -1.672, "slab_gap_eV": 2.166, "highest_filled_state_shares": {"O": 0.96, "Si": 0.0, "Hf": 0.04, "V": 0.0}, "lowest_empty_state_shares": {"O": 0.24, "Si": 0.0, "Hf": 0.04, "V": 0.72}, "threshold_shift_V": 0.027, "largest_force_left_eV_per_angstrom": 0.071, "dopants": {"V": {"effective_coordination_number": 3.82, "oxygen_bond_angstrom": 1.711, "share_of_its_oxygens_on_Si": 0.14, "share_of_its_oxygens_on_Hf": 0.59}}, "Si_O_Si_bridges": 46, "oxygens_on_one_Si": 4, "O_O_bonds": 0}, "structure_from_the_learned_potentials": {"cell_angstrom": [10.5, 10.5, 30.0], "elements": "O O O O O O Si Si Si O O O Si O Si Si Si Si O O O O O Si O O O Si O O Si O O O Si O O O Si O O Si O O O O O Si Si O Si O O O O O Si O O Si O Si O Si Si Si O O Si O O O O Hf Hf O Hf Hf O O Hf O O O Hf O O O O O O O Hf O Hf O O O O O Hf Hf O O O Hf Hf Hf O Hf O Hf O O O Hf O Hf O O O O O Hf O O O O O Hf O O Hf O Hf O O O Hf O O Hf Hf O O V V V V O O O O O V O O V O O V O O O O O V O O O O O", "tags": "1100110000001101000110000111010110110110110000010000101110000101010101111222211212222121212221212122212221121111211212122121111222121111111122121111111111111111111111111111", "positions_angstrom": [[9.359, 4.65, 12.346], [3.29, 5.565, 10.937], [2.245, 6.961, 5.962], [9.739, 0.756, 5.175], [0.381, 1.32, 10.908], [6.945, 10.145, 10.235], [4.377, 3.445, 6.743], [8.325, 4.834, 6.524], [2.793, 5.748, 6.89], [3.972, 4.904, 6.111], [1.731, 2.239, 8.813], [9.006, 8.667, 5.503], [5.249, 10.196, 13.168], [4.504, 9.18, 12.176], [6.05, 4.673, 8.751], [7.749, 0.209, 11.553], [5.438, 9.182, 6.58], [8.047, 7.608, 6.3], [8.058, 1.578, 6.946], [2.715, 2.312, 11.253], [3.417, 8.011, 10.244], [2.16, 9.079, 7.712], [0.265, 2.458, 6.752], [9.608, 6.411, 8.534], [4.755, 3.789, 8.304], [7.08, 3.977, 9.821], [2.763, 7.487, 12.748], [0.31, 10.238, 11.162], [3.973, 8.956, 5.904], [6.769, 4.055, 12.531], [6.451, 1.424, 6.824], [7.735, 1.846, 11.387], [2.466, 5.104, 13.591], [10.213, 9.863, 7.382], [10.311, 5.124, 11.134], [0.616, 3.873, 10.52], [1.187, 9.284, 5.305], [5.445, 6.02, 9.486], [4.162, 1.623, 11.308], [9.506, 5.06, 7.636], [9.446, 5.953, 10.055], [2.389, 6.006, 12.237], [5.422, 9.258, 8.223], [1.712, 4.614, 7.362], [3.032, 2.526, 6.63], [6.487, 8.022, 6.173], [5.645, 2.652, 6.112], [3.897, 6.525, 9.726], [9.346, 2.083, 6.086], [3.34, 6.514, 8.203], [2.411, 8.58, 6.177], [6.914, 4.845, 7.37], [6.839, 10.295, 12.848], [8.411, 7.38, 7.909], [0.341, 9.411, 9.799], [9.266, 10.099, 11.739], [1.373, 2.457, 10.373], [0.404, 7.352, 8.306], [8.251, 6.157, 5.587], [1.647, 2.975, 7.384], [6.047, 0.08, 6.02], [3.055, 8.686, 11.695], [5.942, 1.275, 8.357], [6.76, 3.136, 11.182], [10.173, 9.781, 5.761], [5.656, 10.476, 9.288], [8.738, 3.546, 5.602], [4.359, 0.425, 10.193], [0.667, 8.96, 8.326], [5.222, 2.76, 10.96], [1.757, 9.707, 11.811], [4.525, 1.109, 12.81], [0.411, 3.995, 19.324], [2.093, 4.419, 23.292], [9.09, 4.413, 23.298], [0.341, 0.278, 23.001], [0.346, 7.003, 24.394], [8.985, 0.124, 19.196], [5.5, 7.414, 20.495], [7.344, 5.528, 23.014], [2.227, 0.108, 19.158], [7.344, 0.279, 23.008], [5.595, 5.859, 24.825], [0.325, 3.0, 22.81], [3.842, 1.75, 24.394], [6.132, 9.674, 21.269], [2.091, 0.61, 24.811], [7.445, 6.411, 19.319], [5.59, 3.047, 24.778], [2.057, 8.542, 18.972], [2.101, 8.303, 24.757], [3.86, 8.252, 22.805], [0.337, 1.751, 24.393], [4.196, 6.695, 15.198], [3.851, 7.005, 24.393], [9.802, 7.623, 16.125], [9.096, 8.3, 24.771], [9.336, 6.824, 20.873], [2.097, 5.863, 24.817], [2.084, 3.049, 24.76], [5.596, 9.664, 23.289], [0.373, 8.124, 20.511], [9.092, 0.605, 24.818], [3.845, 0.279, 22.999], [5.601, 8.301, 24.768], [7.24, 2.731, 20.669], [5.73, 7.093, 18.395], [5.596, 4.414, 23.301], [2.21, 4.156, 21.156], [3.907, 2.901, 20.786], [2.328, 1.633, 20.638], [7.541, 7.924, 20.733], [5.587, 0.604, 24.816], [9.01, 1.651, 20.723], [1.963, 6.742, 20.961], [7.34, 1.751, 24.4], [4.236, 9.784, 19.548], [9.092, 9.664, 23.291], [3.81, 3.901, 18.983], [9.099, 5.857, 24.822], [3.85, 3.0, 22.812], [2.013, 9.447, 21.165], [3.848, 5.527, 23.009], [0.891, 8.095, 17.286], [5.362, 1.518, 20.65], [6.912, 3.66, 18.888], [5.609, 4.029, 21.24], [9.083, 3.048, 24.776], [7.338, 2.998, 22.815], [2.094, 9.669, 23.285], [9.084, 9.394, 21.076], [0.342, 5.525, 23.008], [3.529, 7.983, 20.574], [7.132, 1.055, 19.214], [0.389, 2.527, 20.682], [8.846, 4.152, 21.01], [3.303, 4.102, 15.975], [0.017, 0.764, 14.971], [2.119, 5.341, 19.485], [7.03, 9.113, 19.063], [0.34, 8.25, 22.808], [7.348, 7.005, 24.4], [9.236, 5.382, 19.409], [7.35, 8.249, 22.81], [1.728, 6.22, 16.328], [7.88, 5.339, 13.015], [4.113, 8.421, 15.656], [0.25, 1.032, 16.512], [2.852, 5.534, 15.286], [2.489, 8.639, 15.828], [8.052, 5.654, 14.74], [9.974, 8.836, 18.748], [5.503, 5.374, 17.355], [4.769, 8.488, 17.192], [8.486, 6.51, 16.232], [3.38, 1.238, 18.005], [1.365, 2.431, 16.781], [3.147, 2.244, 16.583], [7.509, 6.681, 12.282], [4.986, 9.599, 14.659], [5.405, 3.856, 18.053], [9.23, 0.951, 17.356], [1.168, 10.181, 17.244], [8.92, 5.331, 17.356], [7.167, 7.339, 16.801], [0.502, 6.511, 18.846], [5.848, 10.414, 19.809], [0.382, 0.868, 19.453], [0.868, 6.154, 11.746], [3.269, 1.307, 15.338], [3.711, 6.566, 19.014], [5.181, 2.706, 16.903]]}, "structure_after_r2SCAN": {"cell_angstrom": [10.5, 10.5, 30.0], "elements": "O O O O O O Si Si Si O O O Si O Si Si Si Si O O O O O Si O O O Si O O Si O O O Si O O O Si O O Si O O O O O Si Si O Si O O O O O Si O O Si O Si O Si Si Si O O Si O O O O Hf Hf O Hf Hf O O Hf O O O Hf O O O O O O O Hf O Hf O O O O O Hf Hf O O O Hf Hf Hf O Hf O Hf O O O Hf O Hf O O O O O Hf O O O O O Hf O O Hf O Hf O O O Hf O O Hf Hf O O V V V V O O O O O V O O V O O V O O O O O V O O O O O", "tags": "1100110000001101000110000111010110110110110000010000101110000101010101111222211212222121212221212122212221121111211212122121111222121111111122121111111111111111111111111111", "positions_angstrom": [[9.41, 4.545, 12.29], [3.311, 5.56, 10.914], [2.245, 6.961, 5.962], [9.739, 0.756, 5.175], [0.45, 1.324, 10.937], [7.009, 10.152, 10.189], [4.377, 3.445, 6.743], [8.325, 4.834, 6.524], [2.793, 5.748, 6.89], [3.972, 4.904, 6.111], [1.731, 2.239, 8.813], [9.006, 8.667, 5.503], [5.342, 10.172, 13.151], [4.55, 9.147, 12.207], [6.05, 4.673, 8.751], [7.816, 0.222, 11.502], [5.438, 9.182, 6.58], [8.047, 7.608, 6.3], [8.058, 1.578, 6.946], [2.781, 2.303, 11.247], [3.456, 8.01, 10.253], [2.16, 9.079, 7.712], [0.265, 2.458, 6.752], [9.608, 6.411, 8.534], [4.755, 3.789, 8.304], [7.092, 3.992, 9.821], [2.813, 7.464, 12.755], [0.37, 10.241, 11.17], [3.973, 8.956, 5.904], [6.827, 4.04, 12.547], [6.451, 1.424, 6.824], [7.804, 1.858, 11.347], [2.659, 5.047, 13.568], [10.213, 9.863, 7.382], [10.379, 5.106, 11.128], [0.711, 3.887, 10.498], [1.187, 9.284, 5.305], [5.463, 6.03, 9.474], [4.221, 1.603, 11.32], [9.506, 5.06, 7.636], [9.516, 5.954, 10.065], [2.457, 5.981, 12.247], [5.422, 9.258, 8.223], [1.712, 4.614, 7.362], [3.032, 2.526, 6.63], [6.487, 8.022, 6.173], [5.645, 2.652, 6.112], [3.917, 6.53, 9.714], [9.346, 2.083, 6.086], [3.34, 6.514, 8.203], [2.411, 8.58, 6.177], [6.914, 4.845, 7.37], [6.913, 10.3, 12.79], [8.411, 7.38, 7.909], [0.392, 9.431, 9.799], [9.321, 10.104, 11.719], [1.434, 2.454, 10.378], [0.404, 7.352, 8.306], [8.251, 6.157, 5.587], [1.647, 2.975, 7.384], [6.047, 0.08, 6.02], [3.101, 8.67, 11.711], [5.942, 1.275, 8.357], [6.81, 3.14, 11.182], [10.173, 9.781, 5.761], [5.689, 10.47, 9.281], [8.738, 3.546, 5.602], [4.411, 0.399, 10.216], [0.667, 8.96, 8.326], [5.279, 2.738, 10.978], [1.801, 9.686, 11.825], [4.583, 1.073, 12.817], [0.873, 3.876, 19.321], [2.551, 4.278, 23.294], [9.548, 4.272, 23.3], [0.799, 0.136, 23.002], [0.804, 6.861, 24.395], [9.432, 0.011, 19.201], [5.949, 7.299, 20.476], [7.802, 5.387, 23.015], [2.655, -0.006, 19.144], [7.802, 0.138, 23.009], [6.053, 5.718, 24.826], [0.783, 2.858, 22.811], [4.3, 1.608, 24.395], [6.57, 9.543, 21.268], [2.549, 0.468, 24.812], [7.898, 6.284, 19.322], [6.048, 2.906, 24.779], [2.484, 8.425, 18.975], [2.559, 8.161, 24.758], [4.318, 8.11, 22.807], [0.795, 1.61, 24.394], [4.529, 6.579, 15.109], [4.309, 6.864, 24.394], [10.224, 7.49, 16.093], [9.555, 8.159, 24.772], [9.792, 6.691, 20.877], [2.555, 5.722, 24.818], [2.542, 2.908, 24.761], [6.054, 9.523, 23.29], [0.822, 8.002, 20.526], [9.551, 0.463, 24.82], [4.304, 0.138, 23.0], [6.059, 8.16, 24.77], [7.676, 2.607, 20.658], [6.176, 6.944, 18.39], [6.054, 4.272, 23.303], [2.664, 4.027, 21.159], [4.356, 2.771, 20.79], [2.776, 1.506, 20.627], [7.995, 7.79, 20.736], [6.046, 0.463, 24.818], [9.462, 1.527, 20.73], [2.419, 6.621, 20.965], [7.798, 1.61, 24.402], [4.674, 9.687, 19.522], [9.55, 9.522, 23.293], [4.251, 3.78, 18.975], [9.557, 5.716, 24.824], [4.308, 2.859, 22.814], [2.465, 9.323, 21.166], [4.306, 5.385, 23.01], [1.284, 7.962, 17.296], [5.792, 1.382, 20.631], [7.279, 3.505, 18.865], [6.06, 3.895, 21.242], [9.542, 2.906, 24.778], [7.796, 2.856, 22.817], [2.552, 9.527, 23.287], [9.533, 9.262, 21.084], [0.8, 5.384, 23.009], [3.974, 7.867, 20.56], [7.584, 0.932, 19.238], [0.837, 2.408, 20.677], [9.291, 4.018, 20.98], [3.662, 3.967, 15.898], [0.353, 0.52, 14.948], [2.568, 5.224, 19.496], [7.472, 8.997, 19.065], [0.798, 8.109, 22.809], [7.806, 6.863, 24.401], [9.694, 5.269, 19.4], [7.808, 8.108, 22.812], [2.117, 6.091, 16.314], [8.001, 5.263, 13.053], [4.497, 8.29, 15.65], [0.618, 0.863, 16.47], [3.193, 5.413, 15.232], [2.888, 8.511, 15.889], [8.372, 5.528, 14.759], [10.396, 8.701, 18.771], [5.91, 5.255, 17.314], [5.222, 8.316, 17.155], [8.908, 6.382, 16.22], [3.736, 1.154, 17.961], [1.701, 2.3, 16.671], [3.487, 2.123, 16.517], [7.656, 6.642, 12.374], [5.242, 9.534, 14.648], [5.8, 3.72, 17.994], [9.616, 0.798, 17.342], [1.546, 10.046, 17.236], [9.353, 5.212, 17.353], [7.626, 7.229, 16.836], [0.952, 6.389, 18.844], [6.304, 10.27, 19.796], [0.822, 0.78, 19.421], [0.907, 6.104, 11.84], [3.628, 1.155, 15.297], [4.148, 6.448, 19.012], [5.538, 2.582, 16.84]]}, "run_times": ["melt and quench of 2 cells with the learned potential PET-MAD, 64 runs (172 atoms): 2,081 to 5,936 s each on 4 vCPUs (AMD EPYC, Intel Xeon).", "r²SCAN relaxation, 128 runs (172 atoms): 104 to 733 s each on 16 vCPUs (AMD EPYC, Intel Xeon).", "HSE06 single point, 4 runs (172 atoms): 557 to 805 s each on 16 vCPUs (AMD EPYC)."]}